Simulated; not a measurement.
{"formula": "BaGe2O5", "space_group": "Cmce", "property": "point defect", "of": {"defect": "interstitial O"}, "method": {"name": "DD-RSH-CAM supercell at one k-point, with the atoms held where r²SCAN left them after a search in PBEsol, and corrected for its size", "program": "VASP 6.6.1, with our DFT code for the band gap and the permittivities, and pydefect 0.10.1 for the correction", "known_error": "This sort of defect wasn't checked systematically, but donors' levels deeper than 0.1 eV were 0.4 eV from measured ones on average, and anion vacancies' 0.2 eV."}, "notes": ["Charges from 0 to −2 were calculated, in a supercell of 96 atoms whose images lie 9.7 Å apart. There, at one mean-value k-point, away from Γ, VASP relaxed ten defect structures with PBEsol, and then, with r²SCAN, the best at each charge that the defect held. A relaxation stops, often at its first step in the second functional, once it is predicted to gain under 4 meV more in the first or 8 meV in the second, and that gain is counted. One that runs out of steps may have up to 50 meV left. The size correction (after Kumagai and Oba) uses a static permittivity of 11.1 to 14.9 by axis.", "Only its likeliest places were calculated, so a lower one may have been missed. Only the nearest neighbours are listed, so longer bonds may be left out.", "In our tests on nine oxides of Zn, Cd or main-group metals, DD-RSH-CAM's gap was always wider than the measured one, by 0.7 eV on average. So this gap may be too wide, and levels may lie nearer one edge or both than is given.", "The remaining notes are on the crystal's structure and ground state.", "The measured crystal that matches it was made under high pressure, and may be only metastable at normal pressure.", "The gap in r²SCAN is typically 20 to 30% too narrow, by our tests."], "caution": "Some of these results are doubtful; see the notes after them.", "structure": {"cell": {"a": 5.546, "b": 9.874, "c": 14.359}, "sites": [["Ba", "8f", 0, 0.1629, 0.0806], ["Ge", "8f", 0, -0.0041, 0.359], ["Ge", "8f", 0, 0.1721, 0.8176], ["O", "8e", 0.25, 0.2536, 0.25], ["O", "8f", 0, -0.0055, 0.2386], ["O", "8f", 0, 0.1676, 0.3989], ["O", "16g", 0.2437, 0.0903, 0.9063]], "relaxed_in": "r²SCAN", "starting_structure": "a measured one from the Crystallography Open Database"}, "values": {"host_band_gap_eV": 5.51, "stable_charges": [0, -2], "further_charges_may_be_stable": true, "transition_levels": [{"charges": "0/-2", "above_valence_band_eV": 3.43, "below_conduction_band_eV": 2.08}]}, "ground_state": {"method": "r²SCAN", "program": "our DFT code", "energy_above_hull_meV_per_atom": 29, "magnetic_order": "none"}, "notes_on_the_results": {"notes": ["VASP then ran DD-RSH-CAM on three of the defect's structures and on the perfect cell, with the atoms held. Those are the states that were stable in r²SCAN or might become so, and the hybrid hasn't tested any other charge. The valence-band top is the perfect cell's highest level, moved by r²SCAN's step from its k-point to the true top, and the gap of 5.5 eV is DD-RSH-CAM's by our DFT code. DD-RSH-CAM's share of exact exchange falls from 100% at short range to 26% at long range, which is the inverse of the crystal's electronic permittivity, and is half way between at 0.3 Å.", "As the Fermi level rises through the gap, the defect's charge goes from 0 to −2. (0/−2) lies 3.43 eV above the valence-band top and 2.08 eV below the conduction-band bottom. It takes more than one electron at once (negative U), and there the charge −1 lies 0.14 eV higher. No positive state was found to be stable in the gap.", "Counting from the valence-band top, the study from r²SCAN's energies, in HSE06's gap of 3.9 eV, has (0/−2) at 2.18 eV. That puts (0/−2) 1.72 eV below HSE06's conduction-band bottom.", "At a charge of −2, it has 2 Ge at 1.78 Å. At a charge of 0, it has 1 O at 1.44 Å, and one O atom has moved 0.7 Å away from it.", "At a charge of 0, DD-RSH-CAM leaves a force of 1.8 eV/Å, net of any in the perfect cell, on an atom, so that state might gain up to some tenths of an eV by relaxing.", "No run was made at a positive charge, since the search stops where PBEsol shows no level of the defect's own for more holes, so such a state isn't ruled out."]}, "run_times": {"this_property": ["Our DFT code, r²SCAN DFPT permittivity and Born charges with their ground state (32 atoms, 50 k-points, further k-points of its own for the field's response): 62 s on 16 vCPUs (AMD EPYC).", "Our DFT code, RPA@r²SCAN dielectric matrix at one q-point with its ground state (32 atoms, 3 k-points, 1,640 empty bands, 150 eV screening cutoff): 60 s on 16 vCPUs (AMD EPYC).", "Our DFT code, DD-RSH-CAM single point (32 atoms, 32 k-points): 3.3 min on 16 vCPUs (AMD EPYC).", "Our DFT code, r²SCAN single point (32 atoms, 32 k-points): 18 s on 4 vCPUs (AMD EPYC).", "Our DFT code, HSE06 single point (32 atoms, 32 k-points): 2.7 min on 16 vCPUs (AMD EPYC).", "Our DFT code, r²SCAN single point with band energies (32 atoms, 54 k-points, bands at 4 k-points): 33 s on 4 vCPUs (AMD EPYC).", "Our DFT code, r²SCAN DFPT Γ-point phonons, permittivity and Born charges with their ground state (32 atoms, 50 k-points, further k-points of its own for the field's response): 3.4 min on 16 vCPUs (AMD EPYC).", "pydefect, finite-size charge corrections, 8 runs: 2 s each on 4 vCPUs (AMD EPYC), summing to 16 s.", "Its runs, timed or not, include those on the perfect crystal, and the semilocal search for the defect's structures."]}}